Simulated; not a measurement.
{"formula": "BaGa(BO3)F2", "space_group": "P6_3/m", "property": "point defect", "of": {"defect": "N on O's site"}, "method": {"name": "r²SCAN supercell at one k-point, searched from several starting structures in PBEsol, corrected for its size, and set against HSE06's band edges", "program": "VASP 6.6.1, with our DFT code for the band edges and the permittivity, and pydefect 0.10.1 for the correction", "known_error": "Twenty-four acceptors' levels were 0.26 eV from measured ones on average, and mostly too deep; formation energies were 0.5 eV off for Schottky and Frenkel pairs, nearly all in halides, and a like calculation of neutral oxygen vacancies was 0.8 eV off."}, "notes": ["Charges from +3 to −1 were calculated, in a supercell of 64 atoms whose images lie 9.6 Å apart. There, at one mean-value k-point, away from Γ, VASP relaxed 13 defect structures with PBEsol, and then, with r²SCAN, the best at each charge that the defect held. A relaxation stops, often at its first step in the second functional, once it is predicted to gain under 4 meV more in the first or 8 meV in the second, and that gain is counted. One that runs out of steps may have up to 50 meV left. The size correction (after Kumagai and Oba) uses a static permittivity of 9.4 to 10.1 by axis.", "The remaining notes are on the crystal's structure and ground state.", "The gap in r²SCAN is typically 20 to 30% too narrow, by our tests."], "caution": "Some of these results are doubtful; see the notes after them.", "values": {"host_band_gap_eV": 7.21, "stable_charges": [3, 2, 0, -1], "further_charges_may_be_stable": true, "transition_levels": [{"charges": "+3/+2", "above_valence_band_eV": 0.19, "below_conduction_band_eV": 7.02}, {"charges": "+2/0", "above_valence_band_eV": 1.21, "below_conduction_band_eV": 6.0}, {"charges": "0/-1", "above_valence_band_eV": 3.19, "below_conduction_band_eV": 4.02}], "formation_energy_with_fermi_level_at_valence_band_top_eV": {"+3": 0.24, "+2": 0.43, "+1": 1.7, "0": 2.85, "-1": 6.04}, "formation_energy_with_fermi_level_in_mid_gap_eV": 2.44, "growth_for_these_energies": {"favours_the_defect": "most", "chemical_potentials_from_elements_at_0_K_eV": {"N": -1.03, "O": -3.3}, "in_equilibrium_with": ["N₂ gas at 1000 K and 1 bar", "solid BaF₂ from the Materials Project", "solid BN from the Materials Project", "solid GaN from the Materials Project"]}, "unpaired_electrons": {"+3": 0, "+2": 1, "0": 1, "-1": 0}, "capture_of_a_carrier": {"charge_before": 0, "captures": "electron", "zero_phonon_line_eV": 4.02, "relaxation_energy_eV": 1.5, "mean_phonon_energy_meV": 80, "huang_rhys_factor": 18.8, "classical_barrier_to_nonradiative_capture_eV": 1.06, "emission_peak_if_radiative_eV": 2.52, "emission_width_at_300_K_eV": 0.85}}, "structure": {"cell": {"a": 4.894, "c": 9.579}, "sites": [["Ba", "2b", 0, 0, 0], ["Ga", "2c", "1/3", "2/3", 0.25], ["B", "2d", "2/3", "1/3", 0.25], ["O", "6h", 0.3753, 0.0652, 0.25], ["F", "4f", "1/3", "2/3", 0.0457]], "relaxed_in": "r²SCAN", "starting_structure": "a measured one from the Crystallography Open Database"}, "ground_state": {"method": "r²SCAN", "program": "our DFT code", "energy_above_hull_meV_per_atom": 0, "magnetic_order": "none"}, "notes_on_the_results": {"notes": ["Aligned by the mean electrostatic potential, HSE06's valence-band top lies 0.86 eV below r²SCAN's, and its conduction-band bottom 0.37 eV above r²SCAN's, whose gap is 5.98 eV with the supercell's settings. Unless it is said below, a deep level stays put while those edges move, so its depth changes by that edge's shift.", "The level (+2/0) takes more than one electron at once, but there the charge +1 lies 0.06 eV higher, so near that a negative U isn't shown.", "At a charge of −1, it has 1 B at 1.39 Å and 1 Ga at 1.83 Å, where O had 1 B at 1.37 Å and 1 Ga at 1.86 Å. At a charge of 0, with one unpaired electron and 76% of the atoms' spin on one N, it has 1 B at 1.44 Å and 1 Ga at 1.88 Å, where O had 1 B at 1.37 Å and 1 Ga at 1.86 Å, and lies 0.3 Å off the site. At a charge of +2, with one unpaired electron and 89% of the atoms' spin on one N and one O, it has 1 B at 1.44 Å, 1 O at 1.45 Å and 1 Ga at 2.04 Å, where O had 1 B at 1.37 Å and 1 Ga at 1.86 Å, and lies 0.5 Å off the site. At a charge of +3, it has 1 O at 1.46 Å, 1 B at 1.49 Å and 1 F at 1.51 Å, where O had 1 B at 1.37 Å and 1 Ga at 1.86 Å (of which 1 Ga is now 2.20 Å away), and lies 0.8 Å off the site, and one F atom has moved 1.1 Å towards the defect's site.", "At a charge of +1 it or the atoms near it can rearrange, but the best such structure that was found misses being stable by 0.06 eV where it comes nearest: it has 1 B at 1.51 Å, 1 F at 1.59 Å and 1 Ga at 1.92 Å, where O had 1 B at 1.37 Å and 1 Ga at 1.86 Å, and lies 0.6 Å off the site, and one F atom has moved 0.8 Å towards the defect's site.", "At a charge of 0 the defect can capture an electron from the conduction-band bottom, which frees 4.02 eV. The atoms then move, by 3.2 amu^½ Å in mass-weighted distance, and give 1.50 eV to phonons, so the emission peaks at 2.52 eV. Of that relaxation, 0.54 eV is the correction for the cell's size, mostly for the ions' polarisation beyond it. The motion and its forces are only those within the cell. By the forces that set off that motion, the phonons' mean energy is 80 meV, and so the Huang–Rhys factor is 19. That makes the band 0.81 eV wide at half its height in the cold, and 0.85 eV at 300 K. The two states' parabolas cross 1.1 eV up, which is the classical barrier to capture without light. Any error in HSE06's gap passes into these energies. Stiff modes rule the phonons' mean energy, so the Huang–Rhys factor is a lower bound. The electron is taken from its band's edge, though by this method it first traps itself in this crystal, by 0.61 eV, which would lower the zero-phonon line by as much. In our tests in GaN, this method's emission peaks were 0.15 to 0.9 eV too low.", "That near the valence-band top, and at so high a charge, (+3/+2) may not lie in the gap at all, given the error of the correction for the cell's size.", "F₂, N₂ and O₂ are taken as no richer than at 1000 K and 1 bar, and all else is at 0 K. With the Fermi level less than 1.17 eV below the conduction-band bottom its energy is below zero, so it would form until it had pushed the Fermi level back.", "The size correction reaches 1.8 eV, so the energy at a charge of +3 is less sure. The level (+3/+2) lies inside r²SCAN's own valence band, and would leave the gap if it moved with that edge to HSE06's. By this method, the last hole at a charge of +3 is bound hardly more deeply, if at all, than one that traps itself in the perfect crystal, which gains 1.03 eV with its self-interaction avoided. So it may belong or pass to the host, and that charge may not be stable. Only the nearest neighbours are listed, so longer bonds may be left out. HSE06 often makes so wide a gap too narrow, by a few tenths of an eV or, in the widest, by over 2 eV, so levels may lie further from one edge or both than is given, and one just inside the true gap may be missed. The edges' error also passes into the formation energies of charged states, and of those with a shallow or localised carrier."]}, "run_times": {"this_property": ["Our DFT code, r²SCAN single point (16 atoms, 75 k-points): 12 s on 4 vCPUs (AMD EPYC).", "Our DFT code, HSE06 single point with band energies (16 atoms, 32 k-points, bands at 1 k-point): 29 s on 16 vCPUs (AMD EPYC).", "Our DFT code, r²SCAN single point with band energies (16 atoms, 108 k-points, bands at 4 k-points): 19 s on 4 vCPUs (Intel Xeon).", "Our DFT code, r²SCAN DFPT Γ-point phonons, permittivity and Born charges with their ground state (16 atoms, 75 k-points, further k-points of its own for the field's response): 20 s on 16 vCPUs (AMD EPYC).", "pydefect, finite-size charge corrections, 16 runs: 2 to 4 s each on 4 vCPUs, summing to 41 s.", "Its runs, timed or not, include those on the perfect crystal, and any on an element, but not those behind its hull of competing phases."]}}